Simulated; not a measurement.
{"formula": "C10H8Cl3NOS", "space_group": "P-1", "property": "refractive index and optical absorption", "method": {"name": "r²SCAN+rVV10 by independent particles, moved to HSE06's gap, without excitons, local fields, phonons or spin–orbit coupling", "program": "dft", "known_error": "In our tests on three crystals of molecules or rare-gas atoms the refractive index was 6 to 9% too high, partly because their relaxed cells are denser than the measured ones."}, "notes": ["Local fields, which are strong in a molecule or a molecular ion, would lower the index most along its bonds, and can halve the birefringence, though they hardly changed a carbonate's.", "The onsets rest on HSE06's gap, which is too narrow in such crystals, and leave out excitons, which lower a real edge and so take back much of that error, or reverse it. In our two tests, that gap lay 0.3 and 0.4 eV above the measured edge of absorption.", "Coordinates of k are in the reciprocal axes of the conventional cell.", "The remaining notes are on the crystal's structure and ground state.", "In a crystal of molecules, the gap in r²SCAN+rVV10 was typically 35 to 45% narrower than by G₀W₀ in our tests."], "values": {"refractive_index_at_long_wavelengths": 1.78, "electronic_permittivity": 3.16, "refractive_index_at_589_nm": 1.81, "refractive_index_at_589_nm_by_polarisation": {"at 31° from c": 1.65, "at 5° from a": 1.87, "at 45° from b": 1.91}, "birefringence_at_long_wavelengths": 0.24, "birefringence_at_589_nm": 0.263, "abbe_number": 30, "onset_of_direct_absorption_at_1_per_μm_eV": 4.49, "onset_above_band_gap_eV": 0.09, "onset_of_direct_absorption_at_10_per_μm_eV": 5.1, "direct_absorption_at_589_nm_per_μm": 0, "efficiency_of_an_ideal_solar_cell_0.5_μm_thick_by_direct_absorption_percent": 0.0}, "structure": {"cell": {"a": 6.143, "b": 9.407, "c": 10.396, "alpha": 102.57, "beta": 90.68, "gamma": 99.55}, "sites": [["C", "2i", 0.0538, 0.1377, 0.4267], ["C", "2i", 0.028, 0.0979, 0.8209], ["C", "2i", 0.059, 0.2806, 0.5272], ["C", "2i", 0.0722, 0.2406, 0.8987], ["C", "2i", 0.1886, 0.0457, 0.7388], ["C", "2i", 0.2767, 0.3294, 0.8979], ["C", "2i", 0.299, 0.8061, 0.6275], ["C", "2i", 0.3154, 0.72, 0.7381], ["C", "2i", 0.3946, 0.1336, 0.7376], ["C", "2i", 0.438, 0.2746, 0.8183], ["H", "2i", 0.0541, 0.7189, 0.0387], ["H", "2i", 0.1301, 0.9718, 0.177], ["H", "2i", 0.1102, 0.2654, 0.6233], ["H", "2i", 0.1773, 0.3685, 0.5007], ["H", "2i", 0.31, 0.4408, 0.9588], ["H", "2i", 0.4016, 0.6576, 0.1837], ["H", "2i", 0.4655, 0.8656, 0.6206], ["H", "2i", 0.52, 0.0947, 0.6733], ["O", "2i", 0.2034, 0.0661, 0.4186], ["N", "2i", 0.1381, 0.9031, 0.6519], ["S", "2i", 0.2174, 0.679, 0.4693], ["Cl", "2i", 0.0526, 0.6203, 0.7627], ["Cl", "2i", 0.4205, 0.843, 0.8901], ["Cl", "2i", 0.496, 0.4047, 0.3098]], "relaxed_in": "r²SCAN+rVV10", "starting_structure": "a measured one from the Crystallography Open Database"}, "ground_state": {"method": "r²SCAN+rVV10", "program": "dft", "energy_above_hull_meV_per_atom": 295, "magnetic_order": "none"}, "notes_on_the_results": {"notes": ["Every transition is moved up by 0.99 eV, which makes the least direct gap 4.39 eV, as in HSE06. That is also its band gap.", "The transition across r²SCAN+rVV10's least direct gap, at the zone-boundary point k = (0, 0.5, −0.5), is forbidden or nearly so: its Kane energy 2|p|²/m is under 0.01 eV. The first transition at that point whose mean Kane energy is 1 eV or more lies 1.02 eV higher.", "Some polarisation reaches 1 per μm at 4.47 eV, and at 4.60 eV all of them do, a spread of 0.13 eV. The first polarisation lies at 38° from c and the last at 26° from a, 80° apart.", "Up to 11 eV, the mean ε₂, smoothed by 0.1 eV, has a peak of 3.0 at 6.3 eV.", "The remaining notes are on the crystal's structure and ground state.", "Its volume ends 7% smaller than in the measured structure from which it began. The calculation leaves out thermal and zero-point expansion."]}, "run_times": {"this_property": ["HSE06 single point with band energies (48 atoms, 12 k-points, bands at 6 k-points): 34 s on 16 vCPUs (Intel Xeon).", "r²SCAN+rVV10 single point with independent-particle optics (48 atoms, 36 k-points, 18-point k-mesh for the optics, 216 bands, k·p interpolation between the k-points): 47 s on 16 vCPUs (Intel Xeon).", "r²SCAN+rVV10 single point with independent-particle optics (48 atoms, 36 k-points, 1 k-point for the optics, 71 empty bands): 31 s on 16 vCPUs (Intel Xeon).", "Together these used 30 vCPU-minutes."]}}